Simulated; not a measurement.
{"formula": "Fe2ZrF8", "space_group": "C2/m", "property": "altermagnetism and spin splitting", "method": {"name": "r²SCAN+U (U = 2.5 eV on Fe)", "program": "dft", "known_error": "Its classing of a given order agreed with a second analysis for all 137 antiferromagnets in our tests, so it is as sure as the calculated order and structure."}, "notes": ["In the calculated order, spins are opposed in half of the Fe–Fe pairs at 3.17 Å and in all at 4.38 Å. The real crystal's pattern can be another.", "The remaining notes are on the crystal's structure and ground state.", "In our tests on five chlorides and bromides, the gap in r²SCAN with a U was up to 1.5 eV too narrow. We have tested no fluoride, whose gap may be several eV too narrow.", "r²SCAN+U can choose the wrong magnetic order, or give one to a crystal that really has none."], "values": {"is_altermagnet": false, "largest_spin_moment_within_a_sphere_μB": 3.43}, "structure": {"cell": {"a": 9.479, "b": 7.106, "c": 4.376, "beta": 95.19}, "sites": [["Fe", "4i", 0.3785, 0, 0.7255], ["Zr", "2a", 0, 0, 0], ["F", "4i", 0.1713, 0, 0.7542], ["F", "4i", 0.409, 0, 0.2383], ["F", "8j", 0.1006, 0.2046, 0.2514]], "relaxed_in": "r²SCAN+U (U = 2.5 eV on Fe)", "starting_structure": "a calculated one from the Alexandria database"}, "ground_state": {"method": "r²SCAN+U", "program": "dft", "energy_above_hull_meV_per_atom": 70, "magnetic_order": "antiferromagnetic"}, "notes_on_the_results": {"notes": ["It isn't an altermagnet, since a translation takes one spin's atoms to the other's, which makes the two spins' bands the same at every k-point. None of the orders that were searched is one."]}}